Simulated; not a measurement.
{"formula": "KCuF5", "space_group": "Immm", "property": "Bader charges", "method": {"name": "r²SCAN, with Bader's analysis of the density", "program": "our DFT code", "known_error": "In our tests on over 100 crystals, our DFT code's and VASP's mean charges of an element differed by 0.01 e in the median, and by about 0.3 e at most, in perchlorates, where our DFT code's match a calculation with all the electrons."}, "notes": ["A Bader charge is not an oxidation state: in a salt it's usually smaller, and in an alloy it also counts how the atoms share the space.", "Our own script averages the atoms' charges, and gives any maximum of the density on a bond between two like atoms of a non-metal or metalloid to those atoms.", "The remaining notes are on the crystal's structure and ground state.", "r²SCAN can choose the wrong magnetic order, or give one to a crystal that really has none."], "caution": "The crystal's structure or ground state is in some doubt; see the notes after the results.", "structure": {"cell": {"a": 3.899, "b": 5.87, "c": 8.517}, "sites": [["K", "2a", 0, 0, 0], ["Cu", "2c", 0.5, 0.5, 0], ["F", "2d", 0.5, 0, 0.5], ["F", "8l", 0, 0.2156, 0.3567]], "relaxed_in": "r²SCAN", "starting_structure": "a calculated one from the Alexandria database"}, "values": {"mean_charges_e": {"K": 0.92, "Cu": 1.81, "F": -0.55}, "mean_basin_volumes_Å3": {"K": 19.2, "Cu": 6.4, "F": 14.3}}, "ground_state": {"method": "r²SCAN", "program": "our DFT code", "energy_above_hull_meV_per_atom": 20, "magnetic_order": "antiferromagnetic"}, "notes_on_the_results": {"notes": ["The remaining notes are on the crystal's structure and ground state.", "Without a U, the gap in r²SCAN of a compound with moments on an open d shell can be several times too narrow."]}, "run_times": {"this_property": ["Our DFT code, r²SCAN single point with Bader charges (14 atoms, 245 k-points, spin-polarised): 50 s on 16 vCPUs (Intel Xeon)."]}}